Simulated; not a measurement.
{"formula": "Li3BN2", "space_group": "P2_1/c", "property": "dielectric response", "method": {"name": "r²SCAN perturbation theory, at 0 K", "program": "dft", "known_error": "In our tests against measurements, in r²SCAN, electronic permittivities of main-group and closed-shell compounds were typically 4% too high (65 crystals), and static ones under 20 were 4% off (85, mostly measured at room temperature)."}, "notes": ["The indices and the reflectance, at normal incidence, hold well below the gap and above the vibrations, and the polarisability is by Clausius and Mossotti's relation. A single permittivity is a mean over directions, and the single index and the reflectance follow from the mean electronic permittivity. The principal indices are listed lowest first, and the birefringence is their spread.", "Tensors have x along a and y in the plane of a and b, and a Born tensor is that of the atom at its site's listed position, with a row for each direction of the field. An element's sites are numbered in the structure's order.", "The listed frequencies are harmonic, at Γ and transverse, with each degenerate set given once. Stability away from Γ wasn't calculated.", "The remaining notes are on the crystal's structure and ground state.", "The gap in r²SCAN is typically 20 to 30% too narrow, by our tests."], "structure": {"cell": {"a": 5.105, "b": 7.039, "c": 6.722, "beta": 112.85}, "sites": [["Li", "4e", 0.2428, 0.2078, 0.3136], ["Li", "4e", 0.2487, 0.5126, 0.1247], ["Li", "4e", 0.2503, 0.5167, 0.5012], ["B", "4e", 0.2851, 0.6803, 0.8239], ["N", "4e", 0.0652, 0.5618, 0.7813], ["N", "4e", 0.4938, 0.2032, 0.1338]], "relaxed_in": "r²SCAN", "starting_structure": "a calculated one from the Materials Project"}, "values": {"static_permittivity": 9.63, "electronic_permittivity": 3.54, "ionic_permittivity": 6.09, "refractive_index": 1.88, "principal_refractive_indices": [1.792, 1.91, 1.941], "birefringence": 0.149, "reflectance_below_the_gap": 0.094, "electronic_polarisability_Å3_per_formula_unit": 6.09, "static_permittivity_tensor": [[10.3, 0, -1.5], [0, 10.0, 0], [-1.5, 0, 8.57]], "electronic_permittivity_tensor": [[3.75, 0, 0.1], [0, 3.65, 0], [0.1, 0, 3.23]], "born_charges_e": [{"site": "Li1", "mean": 0.95, "tensor": [[1.03, -0.11, 0.05], [0.1, 0.91, -0.04], [0.05, 0, 0.91]]}, {"site": "Li2", "mean": 1.01, "tensor": [[1.07, -0.09, -0.16], [0.06, 1.0, -0.06], [-0.06, -0.03, 0.97]]}, {"site": "Li3", "mean": 1.06, "tensor": [[0.92, -0.08, 0.09], [0, 1.13, 0.05], [-0.03, -0.05, 1.14]]}, {"site": "B", "mean": 1.0, "tensor": [[1.76, 1.36, 0.46], [1.29, 1.15, 0.37], [0.44, 0.33, 0.09]]}, {"site": "N1", "mean": -2.02, "tensor": [[-2.46, -0.62, -0.25], [-0.75, -2.09, -0.2], [-0.27, -0.15, -1.5]]}, {"site": "N2", "mean": -2.01, "tensor": [[-2.32, -0.77, -0.18], [-0.63, -2.1, -0.16], [-0.13, -0.2, -1.62]]}], "infrared_active_frequencies_cm-1": [145, 168, 169, 196, 215, 275, 281, 304, 308, 343, 344, 358, 371, 391, 396, 397, 400, 428, 435, 443, 485, 498, 506, 579, 598, 620, 631, 637, 651, 1090, 1102, 1743, 1744], "permittivity_that_each_adds": [0.01, 0.79, 0.08, 1.51, 0.04, 0.15, 0.07, 0.01, 0.08, 0.03, 0.21, 0.04, 0.11, 0.19, 0.59, 0.13, 0.58, 0.48, 0.13, 0.3, 0.06, 0.14, 0.08, 0.0, 0.0, 0.05, 0.01, 0.03, 0.0, 0.0, 0.0, 0.07, 0.11], "other_optical_frequencies_cm-1": [168, 202, 208, 217, 241, 258, 271, 281, 294, 300, 305, 335, 337, 349, 353, 377, 385, 395, 405, 423, 453, 474, 474, 484, 514, 524, 544, 565, 623, 635, 650, 656, 1089, 1095, 1749, 1770], "highest_polar_longitudinal_frequency_cm-1": 1823}, "ground_state": {"method": "r²SCAN", "program": "dft", "energy_above_hull_meV_per_atom": 0, "magnetic_order": "none"}, "notes_on_the_results": {"notes": ["Of the 6.09 that the ions add to the mean permittivity, 1.51 comes from the vibration at 196 cm⁻¹ (kinetic energy 75% Li and 23% N), 0.79 from that at 168 cm⁻¹ (57% Li and 42% N) and 0.59 from that at 396 cm⁻¹ (65% Li and 30% N). The polar vibrations' mean frequency, weighted by what each adds and taken over inverse squares, is 255 cm⁻¹.", "The lowest optical vibration's kinetic energy is 46% Li and 45% N, and the highest one's 70% B and 30% N.", "The structure's symmetry forbids piezoelectricity."]}, "run_times": {"this_property": ["r²SCAN DFPT Γ-point phonons, permittivity and Born charges with their ground state (24 atoms, 48 k-points, further k-points of its own for the field's response): 36 s on 16 vCPUs (AMD EPYC)."]}}